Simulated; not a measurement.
{"material": "amorphous Si₀.₈Hf₀.₂O₂ on 4H-SiC", "family": "amorphous insulators on GaN and silicon carbide", "design": {"channel": "4H-SiC", "host": "Si", "guest": "Hf", "share": 0.2, "nitrogen": 0}, "what": "band alignment of amorphous Si₀.₈Hf₀.₂O₂ on 4H-SiC(0001)", "method": "The line-up is the mean of 10 stacks in r²SCAN, and the insulator's edges are the median of 6 vibrating cells in dielectric-dependent PBE0. All were quenched with the learned potential PET-MAD. The channel's edges are HSE06's, with spin–orbit coupling. The code is our DFT code, but for the channel's lattice and spin–orbit shift and the permittivity, which are VASP's. The interfaces are abrupt, with no interlayer. A stack has a gap if r²SCAN gives it over 0.3 eV at its one k-point. The others are averaged in, and the barriers are unsound if they are the majority. The optical permittivity is from r²SCAN in VASP.", "check_against_measurements": {"summary": "Barriers for holes were compared with 18 photoemission values from three groups, mostly of simple oxides on GaN. A change of insulator within one group's values was 0.63 eV off, against 1.03 eV for predicting no change, but among the metal oxides alone it was hardly better than predicting no change. Barriers for electrons failed the same check (1.6 eV off, no better than no change), and oxynitrides, the interface's own dipole and the other properties are unchecked.", "properties": {"barrier for holes": {"bar": "missed, with an error in a change of 0.63 eV, where 0.5 was allowed and predicting no change gives 1.03", "least_change_taken_as_resolved": "0.65 eV"}}, "failed": {"barrier for electrons": "an error in a change of 1.63 eV, against a bar of 0.50 and 1.60 for predicting no change"}}, "known_limit": "Against 12 measured cases on GaN and SiC, ten of this method's conduction edges were within about 0.8 eV, as often high as low. MgO's was about 3 eV too low, and that of an oxide of Al and Ti 1.5 eV too high. So a change in the barrier for electrons between insulators was no better than predicting none.", "caveats": ["By our own rule, a cell is partly crystallised if its cations' strongest Bragg peak is over half a perfect crystal's. Glassy ones have 0.15 to 0.4 of it, and some lie between.", "The hybrid's gaps of these glasses can miss those of real films by about 2 eV either way. Silica's is 9.9 eV against a measured 8.9 (Afanas'ev and Stesmans, 2000), and MgO's barriers on GaN are 2.3 eV for holes and 0.1 for electrons, against a measured 1.2 and 2.8 (Supardan and colleagues, 2019)."], "against_photoemission": "This very pair wasn't compared. In the check's SiO₂ on 4H-SiC, the insulator's conduction edge over the channel's valence edge is 0.13 eV above one group's measured value, and the barrier for holes is 0.88 eV above one group's measured value. This design may miss by another amount.", "percent_of_stacks_with_a_gap": 80.0, "channel_gap_ev": 3.137, "values": {"electron_barrier_ev": 2.4, "hole_barrier_ev": 3.419, "insulator_gap_ev": 8.956, "density_g_cm3": 3.265, "optical_permittivity": 2.344}, "standard_errors_of_sampling": {"electron_barrier_ev": 0.303, "hole_barrier_ev": 0.225, "insulator_gap_ev": 0.178, "density_g_cm3": 0.031, "optical_permittivity": 0.02}, "partly_crystallised_but_counted_with_the_rest": {"stacks": "0 of 10", "cells_of_the_glass": "0 of 6"}, "definitions": "The barrier for holes is the channel's valence edge less the insulator's, and that for electrons is the insulator's conduction edge less the channel's. By our own rule, the glass's valence edge passes over one filled level for every 20 anions, which in oxides usually puts it 0.2 to 0.7 eV under the highest, and with nitrogen can put it further. Its conduction edge passes over up to as many empty levels that are spread over fewer than ten atoms.", "run_times": ["r²SCAN and HSE06 on the channel's crystal in our DFT code (8 atoms): 8 s on 16 vCPUs (Intel Xeon).", "melt, quench and vibrations of the glass with PET-MAD, 6 runs (105 atoms): 878 to 936 s each on 4 vCPUs (Intel Xeon).", "r²SCAN relaxation of the glass in our DFT code, 6 runs (105 atoms): 92 to 231 s each on 16 vCPUs (AMD EPYC, Intel Xeon).", "levels of the glass in our DFT code, once with HSE06 and twice with dielectric-dependent PBE0, 6 runs (105 atoms): 227 to 608 s each on 16 vCPUs (AMD EPYC, Intel Xeon).", "melt and quench of the insulator on the channel with PET-MAD, 10 runs (285 atoms): 729 to 2,213 s each on 16 vCPUs (AMD EPYC, Intel Xeon).", "r²SCAN relaxation of the stack in our DFT code, 10 runs (381 atoms): 164 to 324 s each on 16 vCPUs (AMD EPYC, Intel Xeon)."]}